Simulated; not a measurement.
{"formula": "K5Te3", "space_group": "I4/m", "property": "electric field gradients and quadrupole couplings", "method": {"name": "r²SCAN+rVV10", "program": "dft", "known_error": "In our tests on 74 crystals, 83 quadrupole couplings of various elements lay typically 10% from the measured ones, and within 25% four times in five, though small ones can be far off."}, "notes": ["The gradients are for atoms at rest. Vzz is the tensor's principal value of largest size. A coupling is the size of eQVzz/h, for the isotope's tabulated quadrupole moment Q (Stone, IAEA, INDC(NDS)-0833, 2021). A site's number counts its element's sites in the structure's order.", "Spin–orbit coupling is left out, which can move the gradients at and beside Te. In our tests it moved some heavy elements' by next to nothing, and Bi's in Bi₂Se₃ by over half."], "caution": "The crystal's structure or ground state is in some doubt; see the notes after the results.", "structure": {"cell": {"a": 13.618, "c": 6.384}, "sites": [["K", "4d", 0, 0.5, 0.25], ["K", "8h", 0.088, 0.2191, 0], ["K", "8h", 0.2749, 0.4094, 0], ["Te", "4e", 0, 0, 0.2797], ["Te", "8h", 0.1558, 0.6561, 0]], "relaxed_in": "r²SCAN+rVV10", "starting_structure": "a measured one from the Crystallography Open Database"}, "values": {"sites": {"K1": {"Vzz_1e21_V_per_m2": 3.74, "asymmetry": 0.0, "Vzz_axis": "along c (towards a neighbouring K)", "isotope": "39K", "quadrupole_coupling_size_MHz": 5.45, "highest_NQR_line_MHz": 2.72}, "K2": {"Vzz_1e21_V_per_m2": 1.14, "asymmetry": 0.75, "Vzz_axis": "at right angles to c", "isotope": "39K", "quadrupole_coupling_size_MHz": 1.66, "highest_NQR_line_MHz": 0.903}, "K3": {"Vzz_1e21_V_per_m2": 1.09, "asymmetry": 0.55, "Vzz_axis": "at right angles to c", "isotope": "39K", "quadrupole_coupling_size_MHz": 1.59, "highest_NQR_line_MHz": 0.834}, "Te1": {"Vzz_1e21_V_per_m2": 87.5, "asymmetry": 0.0}, "Te2": {"Vzz_1e21_V_per_m2": -6.17, "asymmetry": 0.49}}}, "ground_state": {"method": "r²SCAN+rVV10", "program": "dft", "energy_above_hull_meV_per_atom": 0, "magnetic_order": "none"}, "notes_on_the_results": {"notes": ["The remaining notes are on the crystal's structure and ground state.", "In r²SCAN+rVV10, a gap as narrow as this crystal's is often half the real one, or less."]}, "run_times": {"this_property": ["r²SCAN+rVV10 single point with electric field gradients (16 atoms, 81 k-points): 14 s on 16 vCPUs (AMD EPYC)."]}}